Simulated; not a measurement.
{"formula": "CaNiO(AsO4)", "space_group": "P2_12_12_1", "property": "relaxed structure and formation energy", "method": {"name": "r²SCAN+U (U = 2.4 eV on Ni)", "program": "dft", "known_error": "On oxides and halides with a U in our tests, it missed measured formation enthalpies by 0.03 eV per atom and volumes by 1% on average. Its competing phases and elements may have used any of our builds. Put on one zero, their energies agreed within 0.13 meV per atom in nine of ten, but about one magnetic run in fifty ended in another state."}, "notes": ["A learned potential took the relaxation's first steps, and DFT finished it. No distortion of lower symmetry was looked for, except any that an order of spins or orbitals brings, so the crystal may be unstable against one.", "The hull is built from a list of measured and predicted phases of these elements, in the same method. Most of those were relaxed by a learned potential and then loosely by DFT, which in a few left the potential's cell as it was.", "The energies of the metals with a U, and of O₂, F₂ and Cl₂, each have a shift that is fitted to measured formation enthalpies.", "A label such as O1 counts that element's sites, in the structure's order.", "The formation energy is relative to fcc Ca, Ni's fitted energy, black As (not its usual form) and O₂'s fitted energy.", "In our tests on oxides, the gap in r²SCAN with a U missed measured ones by 0.5 eV on average, and was about as often too wide as too narrow.", "r²SCAN+U can choose the wrong magnetic order, or give one to a crystal that really has none."], "caution": "Some of these results are doubtful; see the notes after them.", "values": {"formation_energy_eV_per_atom": -1.889, "energy_above_hull_meV_per_atom": 55, "band_gap_eV": 0.37, "gap_is_direct": false, "least_direct_gap_eV": 0.77, "density_g_per_cm3": 4.47, "volume_Å3_per_atom": 11.78, "magnetic_order": "ferromagnetic", "kind_of_order_is_decided_in_this_method": true, "net_moment_μB_per_formula_unit": 1.0, "dimensions_of_bonding": 3, "is_polar": false, "nearest_neighbours_Å": {"As–O": 1.68, "Ni–O": 1.83, "Ca–O": 2.29}, "neighbours": {"Ca": "8 O at 2.29 to 2.88 Å", "Ni": "6 O at 1.83 to 2.04 Å [NiO₆ octahedron, uneven bonds, angles 83 to 100°]", "As": "4 O (1 at 1.68, 2 at 1.70 and 1 at 1.71 Å) [AsO₄ tetrahedron, angles 104 to 116°]", "O1": "2 Ni at 1.83 and 1.84 Å (104° apart) and 1 Ca at 2.29 Å", "O2": "1 As at 1.71 Å, 2 Ni at 2.02 and 2.04 Å and 1 Ca at 2.88 Å", "O3": "1 As at 1.68 Å and 2 Ca at 2.37 and 2.45 Å", "O4 and O5": "1 As at 1.70 Å, 1 Ni at 2.03 to 2.04 Å (As–O–Ni 116 to 118°) and 2 Ca at 2.43 to 2.64 Å"}, "shortest_distances_of_other_pairs_Å": {"Ni–Ni": 2.89, "Ca–As": 3.21, "Ca–Ni": 3.3}, "lowest_mixture_of_other_formulas": [{"formula": "Ni17O4(AsO6)2(AsO4)4", "space_group": "P2_1/c", "share_of_atoms": 0.404, "formation_energy_eV_per_atom": -1.373, "structure_is_from": "the Materials Project"}, {"formula": "Ca3(AsO4)2", "space_group": "R3", "share_of_atoms": 0.382, "formation_energy_eV_per_atom": -2.587, "structure_is_from": "the Materials Project"}, {"formula": "Ca5(AsO4)3(O2)", "space_group": "P6_3/m", "share_of_atoms": 0.162, "formation_energy_eV_per_atom": -2.465, "structure_is_from": "the Materials Project"}, {"formula": "O2", "share_of_atoms": 0.051}], "energy_above_that_mixture_meV_per_atom": 55}, "structure": {"cell": {"a": 5.77, "b": 7.459, "c": 8.757}, "sites": [["Ca", "4a", 0.0275, 0.1617, 0.1639], ["Ni", "4a", 0.2465, 0.2545, 0.5034], ["As", "4a", 0.0159, 0.5962, 0.7025], ["O", "4a", 0.0016, 0.1274, 0.4232], ["O", "4a", 0.0092, 0.9123, 0.9132], ["O", "4a", 0.0772, 0.7648, 0.5825], ["O", "4a", 0.2429, 0.1209, 0.7072], ["O", "4a", 0.2467, 0.4157, 0.317]], "relaxed_in": "r²SCAN+U (U = 2.4 eV on Ni)", "before_relaxation": {"source": "a calculated one from the Alexandria database", "space_group": "P2_12_12_1", "cell": {"a": 5.856, "b": 7.58, "c": 8.879}, "sites": [["Ca", "4a", 0.0279, 0.1615, 0.1645], ["Ni", "4a", 0.2457, 0.2547, 0.5034], ["As", "4a", 0.0168, 0.5951, 0.7014], ["O", "4a", 0.0013, 0.1292, 0.4224], ["O", "4a", 0.0098, 0.91, 0.9145], ["O", "4a", 0.0816, 0.7623, 0.5797], ["O", "4a", 0.244, 0.1205, 0.7091], ["O", "4a", 0.245, 0.417, 0.3164]]}}, "notes_on_the_results": {"notes": ["Through its 8 O, Ca shares edges with 2 Ca, 4 Ni and 2 As, and corners with 2 Ca and 3 As. Through its 6 O, Ni shares edges with 4 Ca and 2 Ni, and corners with 4 As. Through its 4 O, As shares edges with 2 Ca, and corners with 3 Ca and 4 Ni.", "No other structure of this formula was found to lie lower.", "Occupations of the d shells' natural orbitals, out of 1 for each spin, with U = 2.4 eV on Ni: Ni, majority 1.00 × 2, 0.99, 0.98, 0.66 and minority 1.00 × 2, 0.99, 0.35, 0.16.", "The electrons with a U may settle in several states, and this is the lowest that a search found in this cell.", "The band gap runs from the top of the valence bands at Γ in the minority spin to the bottom of the conduction bands at the zone-boundary point k = (0.5, 0, 0.5) in the other. The least direct gap within one spin lies at a point near k = (0.44, 0, 0.43). Here k is in the reciprocal axes of the conventional cell."]}, "run_times": {"relaxation_and_ground_state": ["The learned potential PET-OMat, first guess at the structure, which DFT may not use (32 atoms): 10 s on 4 vCPUs (AMD EPYC).", "r²SCAN+U single point, 7 runs (32 atoms): from 26 s (16 k-points, spin-polarised, light settings) to 57 s (24 k-points, spin-polarised) on 4 vCPUs (AMD EPYC), summing to 4.8 min.", "r²SCAN+U single point, 25 runs (spin-polarised): from 18 s (32 atoms, 48 k-points, light settings) to 2.3 min (64 atoms, 64 k-points) on 16 vCPUs, summing to 19 min.", "r²SCAN+U search for the lowest filling of the orbitals, 3 runs (32 atoms, 8 k-points, spin-polarised, light settings): 47 to 72 s each on 4 vCPUs (AMD EPYC), summing to 2.9 min.", "r²SCAN+U relaxation (32 atoms, 48 k-points, spin-polarised, 6 steps): 47 s on 16 vCPUs (AMD EPYC).", "r²SCAN+U single point with band energies, 4 runs (32 atoms, 128 k-points, spin-polarised): from 55 s (bands at 14 k-points) to 2.5 min (bands at 10 k-points) on 16 vCPUs, summing to 6.5 min.", "Together these used 7.6 vCPU-hours."]}}